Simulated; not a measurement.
{"formula": "CsMnF3", "space_group": "Pm-3m", "property": "refractive index and optical absorption", "method": {"name": "r²SCAN+U by independent particles, moved to HSE06's gap, without excitons, local fields, phonons or spin–orbit coupling", "program": "dft", "known_error": "We have no test on magnets, and in our tests on 54 other crystals with direct gaps over 1.2 eV, it missed the refractive index measured below the gap by 3% on average."}, "notes": ["In a magnet one shift for all transitions is crude, and those within an ion's own shell, which colour many such crystals, are missing.", "The onsets share the error of HSE06's gap. We have no test on such salts of divalent manganese, and in our tests on ten ionic halides without moments, to which it gave 4 to 6 eV, HSE06 was 1.1 to 2.6 eV narrower than the measured band gap.", "The remaining notes are on the crystal's structure and ground state.", "In our tests on five chlorides and bromides, the gap in r²SCAN with a U was up to 1.5 eV too narrow. We have tested no fluoride, whose gap may be several eV too narrow.", "r²SCAN+U can choose the wrong magnetic order, or give one to a crystal that really has none."], "values": {"refractive_index_at_long_wavelengths": 1.58, "electronic_permittivity": 2.49, "refractive_index_at_589_nm": 1.59, "abbe_number": 74, "onset_of_direct_absorption_at_1_per_μm_eV": 6.93, "onset_above_band_gap_eV": 0.85, "onset_of_direct_absorption_at_10_per_μm_eV": 7.81, "direct_absorption_at_589_nm_per_μm": 0, "efficiency_of_an_ideal_solar_cell_0.5_μm_thick_by_direct_absorption_percent": 0.0}, "measured": ["Measured on CsMnF3 (phase not stated): refractive index 1.527 (298 K, mean index)."], "structure": {"cell": {"a": 4.333}, "sites": [["Cs", "1a", 0, 0, 0], ["Mn", "1b", 0.5, 0.5, 0.5], ["F", "3c", 0, 0.5, 0.5]], "relaxed_in": "r²SCAN+U (U = 1.7 eV on Mn)", "starting_structure": "a calculated one from the Materials Cloud three-dimensional crystals database, as copied in the data set Massive Atomic Diversity"}, "ground_state": {"method": "r²SCAN+U", "program": "dft", "energy_above_hull_meV_per_atom": 0, "magnetic_order": "antiferromagnetic"}, "notes_on_the_results": {"notes": ["Every transition is moved up by 1.02 eV, which makes the least direct gap 6.14 eV, as in HSE06. The band gap in HSE06 is 6.08 eV, and without phonons nothing is absorbed between the two.", "The transition across r²SCAN+U's least direct gap is forbidden or nearly so: its Kane energy 2|p|²/m is under 0.01 eV. The first transition at that point whose mean Kane energy is 1 eV or more lies 2.21 eV higher.", "Direct absorption that is under 1 per μm, but can still matter in a thick piece, begins at the least direct gap of 6.14 eV.", "Up to 13 eV, the mean ε₂, smoothed, has peaks of 1.7 at 7.9 eV, 2.2 at 9.7 eV, 3.2 at 11.3 eV and 3.0 at 12.4 eV."]}, "run_times": {"this_property": ["HSE06 single point with band energies (10 atoms, 3×3×3 k-mesh, bands at 3 k-points, spin-polarised): 14 s on 16 vCPUs (AMD EPYC).", "r²SCAN+U single point with independent-particle optics, 2 runs (10 atoms, 6×6×6 k-mesh, spin-polarised): 22 s (1 k-point for the optics, 31 empty bands) and 3.0 min (44 empty bands) on 4 vCPUs (AMD EPYC).", "Together these used 17 vCPU-minutes."]}}